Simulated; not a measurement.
{"formula": "LaPd2F8", "space_group": "C2/m", "property": "refractive index and optical absorption", "method": {"name": "r²SCAN by independent particles, moved to HSE06's gap, without excitons, local fields, phonons or spin–orbit coupling", "program": "dft", "known_error": "We have no test on magnets, and in our tests on 54 other crystals with direct gaps over 1.2 eV, it missed the refractive index measured below the gap by 3% on average."}, "notes": ["The onsets share the error of HSE06's gap. In our one test on a magnet of a 4d or 5d metal HSE06's gap was about 2 eV wider than the measured one, and in 44 magnetic insulators of 3d metals it missed by 0.7 eV on average.", "The remaining notes are on the crystal's structure and ground state.", "r²SCAN can choose the wrong magnetic order, or give one to a crystal that really has none."], "caution": "Some of these results are doubtful; see the notes after them.", "structure": {"cell": {"a": 7.958, "b": 7.82, "c": 5.714, "beta": 113.01}, "sites": [["La", "2a", 0, 0, 0], ["Pd", "4i", 0.4296, 0, 0.7474], ["F", "4i", 0.1893, 0, 0.7595], ["F", "4i", 0.3319, 0, 0.2836], ["F", "8j", 0.0721, 0.2519, 0.2595]], "relaxed_in": "r²SCAN", "starting_structure": "a calculated one from the Alexandria database"}, "values": {"refractive_index_at_long_wavelengths": 1.82, "electronic_permittivity": 3.3, "refractive_index_at_589_nm": 1.94, "refractive_index_at_589_nm_by_polarisation": {"nearly perpendicular to the bc plane": 1.8, "along b": 1.82, "at 7° from c": 2.16}, "birefringence_at_long_wavelengths": 0.167, "birefringence_at_589_nm": 0.362, "abbe_number": null, "onset_of_direct_absorption_at_1_per_μm_eV": 2.48, "onset_above_band_gap_eV": 0.02, "onset_of_direct_absorption_at_10_per_μm_eV": 2.48, "direct_absorption_at_589_nm_per_μm": 0, "efficiency_of_an_ideal_solar_cell_0.5_μm_thick_by_direct_absorption_percent": 5.7}, "ground_state": {"method": "r²SCAN", "program": "dft", "energy_above_hull_meV_per_atom": 49, "magnetic_order": "antiferromagnetic"}, "notes_on_the_results": {"notes": ["Every transition is moved up by 1.32 eV, which makes the least direct gap 2.48 eV, as in HSE06. That is also its band gap, to within 0.02 eV.", "The transition across r²SCAN's least direct gap is weak: its Kane energy 2|p|²/m is 0.04 eV, as a mean over polarisations. No transition at that point up to 3.0 eV higher has a mean Kane energy of 1 eV. But absorption is strong just above that gap, so the transition across the least direct gap doesn't describe the edge.", "The polarisations' onsets lie close together: their spread, from where one reaches 1 per μm to where all do, is 0.02 eV.", "Up to 9 eV, the mean ε₂, smoothed by 0.1 eV, has peaks of 2.1 at 3.4 eV, 4.3 at 4.1 eV, 0.27 at 4.8 eV and 5.0 at 7.2 eV.", "The mean index doesn't rise from 656 nm to 486, where it is 1.90 and 1.38, so it has no Abbe number.", "Sunlight (AM1.5G) offers 6.7 mA/cm² above the band gap of 2.46 eV, of which a film 500 nm thick on a mirror, with no reflection at its front, absorbs 2.9. With only the radiative loss of a perfect absorber with that gap, a film's efficiency would be 5.7%. That is as uncertain as the absorption near the edge.", "The shift exceeds the gap that it corrects, so the strength of the absorption near the edge is uncertain. Where that absorption is strong, the index is uncertain too, even at long wavelengths. In a magnet one shift for all transitions is crude, and those within an ion's own shell, which colour many such crystals, are missing. r²SCAN misplaces the f levels of La, so the transitions from or to them are unreliable.", "The remaining notes are on the crystal's structure and ground state.", "The crystal's relaxation moved far from the starting structure.", "Without a U, the gap in r²SCAN of a compound with moments on an open d shell can be several times too narrow."]}, "run_times": {"this_property": ["HSE06 single point with band energies (22 atoms, 24 k-points, bands at 7 k-points, spin-polarised): 57 s on 16 vCPUs (AMD EPYC).", "r²SCAN single point with independent-particle optics (22 atoms, 120 k-points, 216 bands, k·p interpolation between the k-points, spin-polarised): 1.9 min on 16 vCPUs (AMD EPYC).", "r²SCAN single point with independent-particle optics (22 atoms, 120 k-points, 1 k-point for the optics, 73 empty bands, spin-polarised): 47 s on 16 vCPUs (AMD EPYC).", "Together these used 59 vCPU-minutes."]}}